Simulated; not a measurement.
{"formula": "Ba2SiO4", "space_group": "Pnma", "property": "point defect", "of": {"defect": "Si vacancy"}, "method": {"name": "HSE06 supercell at one k-point, with the atoms relaxed from where r²SCAN left them after a search in PBEsol, and corrected for its size, with r²SCAN's changes of energy in a larger supercell of 112 atoms", "program": "VASP 6.6.1, with our DFT code for the band gap and the permittivities, and pydefect 0.10.1 for the correction", "known_error": "This sort of defect wasn't checked systematically, but donors' levels deeper than 0.1 eV were 0.3 eV from measured ones on average, and anion vacancies' 0.5 eV; those tests had no larger supercell and no relaxation in the hybrid."}, "notes": ["Charges from +4 to −4 were calculated, in a supercell of 56 atoms whose images lie 9.5 Å apart. There, at one mean-value k-point, away from Γ, VASP relaxed 68 defect structures with PBEsol, and then, with r²SCAN, the best at each charge that the defect held. A relaxation stops, often at its first step in the second functional, once it is predicted to gain under 4 meV more in the first or 8 meV in the second, and that gain is counted. One that runs out of steps may have up to 50 meV left. The size correction (after Kumagai and Oba) uses a static permittivity of 12.5 to 18.2 by axis.", "At a charge of −2 or above, the vacancy's holes can bond the anions around it in many ways. So further starting structures brought those anions together, or moved one towards the empty site. The most promising new structures, if any, were also relaxed in r²SCAN, and count where it finds them clearly lower. A still lower one isn't ruled out.", "Only the nearest neighbours are listed, so longer bonds may be left out.", "The remaining notes are on the crystal's structure and ground state.", "The gap in r²SCAN is typically 20 to 30% too narrow, by our tests."], "caution": "Some of these results are doubtful; see the notes after them.", "values": {"host_band_gap_eV": 6.42, "stable_charges": [3, 2, 1, 0, -2, -4], "further_charges_may_be_stable": true, "transition_levels": [{"charges": "+3/+2", "above_valence_band_eV": 0.44, "below_conduction_band_eV": 5.98}, {"charges": "+2/+1", "above_valence_band_eV": 1.73, "below_conduction_band_eV": 4.69}, {"charges": "+1/0", "above_valence_band_eV": 1.97, "below_conduction_band_eV": 4.45}, {"charges": "0/-2", "above_valence_band_eV": 2.82, "below_conduction_band_eV": 3.6}, {"charges": "-2/-4", "above_valence_band_eV": 3.21, "below_conduction_band_eV": 3.21}]}, "structure": {"cell": {"a": 7.521, "b": 5.802, "c": 10.257}, "sites": [["Ba", "4c", 0.0086, 0.25, 0.1943], ["Ba", "4c", 0.3389, 0.25, 0.9155], ["Si", "4c", 0.272, 0.25, 0.5794], ["O", "4c", 0.1941, 0.25, 0.4291], ["O", "4c", 0.4885, 0.25, 0.584], ["O", "8d", 0.1929, 0.0189, 0.6498]], "relaxed_in": "r²SCAN", "starting_structure": "a calculated one from the Materials Project"}, "ground_state": {"method": "r²SCAN", "program": "our DFT code", "energy_above_hull_meV_per_atom": 0, "magnetic_order": "none"}, "notes_on_the_results": {"notes": ["VASP then relaxed the perfect cell and nine of the defect's structures in HSE06, on the same lattice. The perfect cell's atoms moved by up to 0.02 Å, which gained 0.01 eV, and the defect's structures were given the same moves beforehand. The valence-band top is the perfect cell's highest level, moved by r²SCAN's step from its k-point to the true top, and the gap of 6.4 eV is HSE06's by our DFT code.", "With r²SCAN, VASP also relaxed the states that are stable or nearly so in a larger supercell, of 112 atoms whose images lie 12.7 Å apart, and corrected them likewise. That changed their energies by −0.10 eV at +3, 0.00 eV at +2, +0.06 eV at +1, −0.01 eV at 0, +0.04 eV at −1, +0.01 eV at −2, −0.08 eV at −3 and −0.11 eV at −4. HSE06 wasn't run in that cell, and its energies at those charges are given the same changes.", "As the Fermi level rises through the gap, the defect's charge goes from +3 to +2, then +1, then 0, then −2, then −4. (+3/+2) lies 0.44 eV above the valence-band top and 5.98 eV below the conduction-band bottom. (+2/+1) lies 1.73 eV above the valence-band top and 4.69 eV below the conduction-band bottom. (+1/0) lies 1.97 eV above the valence-band top and 4.45 eV below the conduction-band bottom. (0/−2) lies 2.82 eV above the valence-band top and 3.60 eV below the conduction-band bottom. It takes more than one electron at once (negative U), and there the charge −1 lies 0.30 eV higher. (−2/−4) lies 3.21 eV above the valence-band top and 3.21 eV below the conduction-band bottom. It takes more than one electron at once (negative U), and there the charge −3 lies 0.12 eV higher.", "Counting from the valence-band top, the study from r²SCAN's energies, in the same gap, has (+3/+2) at 0.57 eV; (+2/+1) at 1.78 eV; (+1/0) at 2.07 eV; (0/−2) at 2.78 eV; (−2/−3) at 3.07 eV; (−3/−4) at 3.18 eV.", "At a charge of −4, one Ba atom nearby moves 1.2 Å towards the site, and then has 4 O at 2.51 to 2.80 Å. At a charge of −2, its 4 nearest O (at first 1.63 Å away) move by up to 0.4 Å outwards and 0.1 Å inwards, and two O have formed a bond of 1.49 Å. At a charge of 0, one O atom nearby moves 1.4 Å, into the empty site, and then has 2 O at 1.44 Å. At a charge of +1, with one unpaired electron and 72% of the atoms' spin on two O, one O atom nearby moves 1.9 Å, into the empty site, and then has 1 O at 1.35 Å, while one other O atom moves 1.6 Å, and 4 atoms have between them formed 2 O–O bonds of 1.35 to 1.43 Å. At a charge of +2, one O atom nearby moves 1.7 Å, into the empty site, and then has 1 O at 1.32 Å, while one other O atom moves 1.6 Å, and 4 atoms have between them formed 2 O–O bonds of 1.33 Å.", "At a charge of +4 the run of a structure that isn't among the stable ones in r²SCAN didn't finish soundly, and is left out.", "The defect's own relaxation in HSE06 gained 0.14 eV at +3, 0.08 eV at +2, 0.06 eV at +1, 0.04 eV at 0, 0.04 eV at −1, 0.05 eV at −2, 0.09 eV at −3 and 0.03 eV at −4.", "The following capture's numbers are only for information, and aren't settled, since one of its two states isn't counted as stable. At a charge of 0 the defect can capture an electron from the conduction-band bottom, which frees 3.30 eV. The atoms then move, by 6.3 amu^½ Å in mass-weighted distance, and give 2.95 eV to phonons, so the emission peaks at 0.35 eV. Of that relaxation, 0.39 eV is the correction for the cell's size, mostly for the ions' polarisation beyond it. The motion and its forces are only those within the cell. By the forces that set off that motion, the phonons' mean energy is 28 meV, and so the Huang–Rhys factor is 106. That makes the band 0.68 eV wide at half its height in the cold, and 0.96 eV at 300 K. The two states' parabolas cross 0.01 eV up, which is the classical barrier to capture without light. Any error in HSE06's gap passes into these energies. This capture is at the level (0/−1), 3.12 eV above the valence-band top and 3.30 eV below the conduction-band bottom. That isn't among the levels above, since the state at a charge of −1 misses being stable by 0.30 eV where it comes nearest. In that state, with one unpaired electron and 90% of the atoms' spin on two O, one O atom nearby moves 1.2 Å, and then has 1 O at 1.42 Å.", "In the study in r²SCAN, the last hole at a charge of +3 is bound hardly more deeply, if at all, than one that traps itself in the perfect crystal, which gains 0.72 eV with its self-interaction avoided. So it may belong or pass to the host, and that charge may not be stable. HSE06 often makes so wide a gap too narrow, by a few tenths of an eV or, in the widest, by over 2 eV, so levels may lie further from one edge or both than is given, and one just inside the true gap may be missed."]}, "run_times": {"this_property": ["Our DFT code, r²SCAN single point (28 atoms, 24 k-points): 45 s on 4 vCPUs (AMD EPYC 7571).", "Our DFT code, HSE06 single point with band energies (28 atoms, 18 k-points, bands at 7 k-points): 2.0 min on 16 vCPUs (AMD EPYC 9R45).", "Our DFT code, r²SCAN single point with band energies (28 atoms, 54 k-points, bands at 4 k-points): 20 s on 4 vCPUs (Intel Xeon 6975P-C).", "Our DFT code, r²SCAN DFPT Γ-point phonons, permittivity and Born charges with their ground state (28 atoms, 24 k-points, further k-points of its own for the field's response): 4.1 min on 4 vCPUs (Intel Xeon 6975P-C).", "pydefect, finite-size charge corrections, 81 runs: 1 to 6 s each on 4 vCPUs, summing to 3.4 min.", "Its runs, timed or not, include those on the perfect crystal, and the semilocal search for the defect's structures."]}}